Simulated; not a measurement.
{"fragment": "Ru(CH2C(CH)CH2)", "formula": "RuC4H5", "covered_by": "O*, 12 in the cell, or 11.8 a nm²", "face": "Ru(0001)", "about": "Part of a network of reactions for the thermal atomic layer deposition of Ru on itself. The slab was cut from the crystal at rev-vdW-DF2's lattice (a = 2.711, c = 4.276 Å), and is 6.4 Å thick, with its lowest 50% of atoms held. In rev-vdW-DF2's tests of this slab with Cl, CO and an adatom, a finer k-mesh than the energies' moved an energy of adsorption by up to 0.01 eV (0.5%), a wider cell (where the site was the same) by 0.01 eV (0.6%), and more held layers by 0.07 eV (3.3%), where the percentages are of those energies' mean size.", "method": "Plane-wave PAW DFT in our DFT code. rev-vdW-DF2 made the structures and vibrations, from starts that learned potentials proposed, and r²SCAN+rVV10, optB88-vdW and RPBE are single points on those structures. optB88-vdW is close kin to rev-vdW-DF2, so their agreement shows little. RPBE has no dispersion, so it binds large fragments too weakly, to the slab and to each other. A star marks what is adsorbed. Energies are electronic, with no zero-point energy unless they say so. PET-MAD ran with D3 dispersion. The slab is Ru64, with its lowest 32 atoms held, in a cell of 1.02 nm² by 25 Å, with a dipole correction. Its k-mesh is 2×2 shifted for structures and 3×3 shifted for energies, which are extrapolated from a Gaussian smearing of 0.2 eV. Each energy had a search for lower electronic states. rev-vdW-DF2's also tested for a magnet, and the other methods have spin only where it found one. In a bond or a structure the slab's atoms are marked (s) and the layer's (l), and z is from the slab's highest atom under the layer alone. Atoms count as bonded within 1.22 times the sum of their covalent radii plus 0.1 Å, and hollows of different stacking aren't told apart. Wavenumbers are with the slab held still, so by the reduced mass the stretch of a bond to one of its atoms is too low, by up to about half where that atom is much the lighter. The layer is held still too, so the stretch of a heavy atom's bond to one of its light atoms can be several times too low. The layer's copies are spectators, and whatever the equation names is added to them. Every structure has that same count, which stay whole on the slab but are arranged anew, and its energy is taken against the layer alone, as its own search arranged it, which needn't be the lowest way. What is added can squeeze the spectators into the rest of a small cell, which can cost more than on a wide face at this coverage. Only a metal atom that is added, bare or in a complex, may bond to spectators, and not if one of its ligands is their like. Any other bond to one counts as another species, and so as another step. Whether such a layer would form, or last at a process's temperature, isn't tested here.", "the_layer_alone_in_rev-vdW-DF2": {"copies_by_their_bonds": {"O to 3 Ru": 12}}, "known_errors": ["Against 9 binding energies of H, O and small molecules on Ru, Rh and Ir, derived from measurements, the mean absolute error was 0.33 eV (29% of the mean size) in rev-vdW-DF2, 0.49 (43%) in r²SCAN+rVV10, 0.33 (29%) in optB88-vdW and 0.29 (25%) in RPBE. In rev-vdW-DF2, all of them were too strong. RPBE's error is mostly that of NH₃ and two alkanes, which it binds too weakly or not at all. In rev-vdW-DF2, 7 differences between them of over 0.2 eV (0.61 on average) were 25% off, and 100% had the right sign. So rev-vdW-DF2 missed our pass mark (0.2 eV and 25%, with differences under 50% off and 85% right in sign). Trends between faces are barely tested. No measured case had a halogen, a precursor or a large ligand, or was on Mo or a compound.", "In all 26 whole reactions that were checked against tabulated enthalpies (of metal halides, carbonyls and RuO₄), all four methods put the way from the gaseous precursor to the film too far uphill, by a mean 1.6 to 1.9 eV a molecule (47% to 57% of the mean size). Their spread doesn't show this error, and how it's shared among the steps is unknown.", "That check is of clean faces. Among spectators only two values were checked, water's binding among O on Ru and CO's barrier to burning among O on Rh (with 0.44 of a layer, against the measured 0.5), and the mean absolute error was 0.18 eV (20% of the mean size) in rev-vdW-DF2, 0.33 (37%) in r²SCAN+rVV10, 0.18 (21%) in optB88-vdW and 0.27 (30%) in RPBE. These are too few for a pass.", "A lower arrangement may exist. A fragment that is no step's reactant has seldom had such a start.", "Of 161 random states and tops on covered faces, a search twice as long from another seed found one lower by over 0.1 eV for 29 (18%), by 1.12 eV at most, and only a higher one for 25. It found one for 1 of the 2 that had none.", "In 14 random cases with no spin in the narrower cells, VASP's r²SCAN+rVV10 gave the saddles' heights over their two ends within 0.008 eV of this program's on average (1.0% of their mean size), and 0.04 eV at worst."], "search": "The learned potential PET-MAD relaxed 72 starts, and then 32 changes to the lowest. One more had DFT's state on the clean face, held while the spectators settled. Some were set aside, as it bonded to a spectator (5 starts); a spectator rose out of contact with the slab (4 starts). Another learned potential relaxed the lowest again. DFT relaxed 6 of the proposed structures.", "reaction": "Ru(solid) + 4 CH4(g) → Ru(CH2C(CH)CH2)* + 5.5 H2(g)", "its_energy_eV": {"covered": {"rev-vdW-DF2": 6.17, "r²SCAN+rVV10": 6.47, "optB88-vdW": 6.11, "RPBE": 7.72, "range": "1.61 eV, 24% of their mean size (0.36 eV without RPBE)", "signs": "agree"}, "clean": {"rev-vdW-DF2": 3.97, "r²SCAN+rVV10": 4.25, "optB88-vdW": 3.97, "RPBE": 5.52}}, "rise_from_the_clean_face_eV": {"rev-vdW-DF2": 2.19, "r²SCAN+rVV10": 2.23, "optB88-vdW": 2.13, "RPBE": 2.2, "range": "0.10 eV, 5% of their mean size (0.10 eV without RPBE)", "signs": "agree"}, "in_rev-vdW-DF2": {"bonded": "Ru to 3 Ru; C to 2 Ru; Ru to a spectator's O", "bonded_on_the_clean_face": "Ru to 3 Ru; C to 1 Ru (×3)", "bonds_to_the_slab_Å": {"Ru1–Ru(s)": [2.57, 2.68, 2.69], "C2–Ru(s)": [2.06, 2.18]}, "own_bonds_Å": {"Ru1–C4": 2.06, "C2–C4": 1.47, "Ru1–C5": 2.18, "C4–C5": 1.43, "Ru1–C8": 2.14, "C4–C8": 1.44}, "bader_charge_e": 0.44, "bader_charges_e": {"Ru1": 0.73, "C2": -0.27, "C4": -0.07, "C5": -0.14, "C8": -0.12}, "work_function_eV": {"the_layer_alone": 6.48, "with_it": 5.19}, "wavenumbers_cm-1": "81 114 177 181 203 265 360 396 417 441 578 690 715 723 806 890 908 938 956 999 1207 1286 1336 1430 1442 2948 3021 3025 3120 3146", "to_the_nearest_spectators_Å": ["Ru1–O(l) 1.93", "H9–O(l) 2.19", "H3–O(l) 2.48"], "structure_Å": "Ru1 0.00 0.00 2.10; C2 -2.54 0.36 1.76; H3 -3.37 -0.27 2.12; C4 -1.74 0.74 2.93; C5 -1.37 -0.36 3.77; H6 -0.83 -0.17 4.70; H7 -1.91 -1.30 3.69; C8 -0.78 1.82 2.92; H9 -0.95 2.68 2.28; H10 -0.22 2.03 3.83; Ru(s) -1.64 -0.76 0.12; Ru(s) 1.13 -0.79 -0.07; Ru(s) -0.28 1.46 -0.14; Ru(s) -2.93 1.45 0.05; O(l) 1.83 0.28 1.56; O(l) -0.28 4.48 1.22; O(l) -4.31 -2.38 1.22"}, "notes": ["Ru(CH2C(CH)CH2)* is bound differently on the clean face (Ru to 3 Ru; C to 1 Ru (×3)), so the two faces' values are of unlike states."], "run_times": ["a search for a fragment's layers with the learned potential PET-MAD (82 atoms): 707 s on 16 vCPUs (AMD EPYC).", "anneals by molecular dynamics, and relaxations with a learned potential, and not DFT (76 atoms): 113 s on one shared H100.", "relaxations with a learned potential, and not DFT, 2 runs (76 to 86 atoms): 1 s each on one shared H100.", "rev-vdW-DF2 relaxation of a slab in our DFT code, 10 runs (76 to 86 atoms): 34 to 588 s each on 16 vCPUs (AMD EPYC, Intel Xeon).", "rev-vdW-DF2 single point on a slab in our DFT code, with a search for lower electronic states, 5 runs (76 to 86 atoms): 18 to 328 s each on 16 vCPUs (AMD EPYC).", "a search for a fragment's poses with the learned potential PET-MAD (74 atoms): 352 s on 16 vCPUs (AMD EPYC).", "a search for a fragment's poses among spectators with the learned potential PET-MAD (86 atoms): 269 s on 16 vCPUs (AMD EPYC).", "a search for spectators' places around a held fragment with the learned potential PET-MAD (86 atoms): 127 s on 16 vCPUs (Intel Xeon).", "r²SCAN+rVV10 single point on a slab in our DFT code, with a search for lower electronic states, 2 runs (76 to 86 atoms): 155 to 194 s each on 16 vCPUs (AMD EPYC).", "optB88-vdW single point on a slab in our DFT code, with a search for lower electronic states, 2 runs (76 to 86 atoms): 57 to 78 s each on 16 vCPUs (AMD EPYC).", "RPBE single point on a slab in our DFT code, with a search for lower electronic states, 2 runs (76 to 86 atoms): 37 to 73 s each on 16 vCPUs (AMD EPYC, Intel Xeon).", "rev-vdW-DF2 force constants of an adsorbate by finite differences in our DFT code, 2 runs (86 atoms): 518 to 890 s each on 16 vCPUs (AMD EPYC)."]}